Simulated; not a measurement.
{"formula": "CaZnO2", "space_group": "Pna2_1", "property": "point defect", "of": {"defect": "O vacancy", "site": ["O", "4a", 0.1031, 0.1405, 0.4508]}, "method": {"name": "DD-RSH-CAM supercell at one k-point, with the atoms held where r²SCAN left them after a search in PBEsol, and corrected for its size", "program": "VASP 6.6.1, with our DFT code for the band gap and the permittivities, and pydefect 0.10.1 for the correction", "known_error": "Seven anion vacancies' levels were 0.2 eV from measured ones on average."}, "notes": ["In our tests on nine oxides of Zn, Cd or main-group metals, DD-RSH-CAM's gap was always wider than the measured one, by 0.7 eV on average. So this gap may be too wide, and levels may lie nearer one edge or both than is given.", "The remaining notes are on the crystal's structure and ground state.", "The gap in r²SCAN is typically 20 to 30% too narrow, by our tests."], "caution": "Some of these results are doubtful; see the notes after them.", "structure": {"cell": {"a": 6.136, "b": 7.158, "c": 5.151}, "sites": [["Ca", "4a", 0.1047, 0.1218, 0], ["Zn", "4a", 0.0729, 0.6293, 0.019], ["O", "4a", 0.047, 0.6073, 0.4016], ["O", "4a", 0.1031, 0.1405, 0.4508]], "relaxed_in": "r²SCAN", "starting_structure": "a calculated one from the Alexandria database"}, "values": {"host_band_gap_eV": 5.49, "stable_charges": [2, 1, 0], "further_charges_may_be_stable": true, "transition_levels": [{"charges": "+2/+1", "above_valence_band_eV": 3.24, "below_conduction_band_eV": 2.25}, {"charges": "+1/0", "above_valence_band_eV": 3.71, "below_conduction_band_eV": 1.78}]}, "ground_state": {"method": "r²SCAN", "program": "our DFT code", "energy_above_hull_meV_per_atom": 91, "magnetic_order": "none"}, "notes_on_the_results": {"notes": ["Charges from +2 to 0 were calculated, in a supercell of 64 atoms whose images lie 10.3 Å apart. There, at one mean-value k-point, away from Γ, VASP relaxed seven defect structures with PBEsol, and then, with r²SCAN, the best at each charge that the defect held. A relaxation stops, often at its first step in the second functional, once it is predicted to gain under 4 meV more in the first or 8 meV in the second, and that gain is counted. One that runs out of steps may have up to 50 meV left. The size correction (after Kumagai and Oba) uses a static permittivity of 7.2 to 11.1 by axis. Of two sites it is on the one that is lowest at a charge of +2, by 0.08 eV in PBEsol. Its other charges were started only there, and on another site its levels may differ.", "VASP then ran DD-RSH-CAM on three of the defect's structures and on the perfect cell, with the atoms held. Those are the states that were stable in r²SCAN or might become so, and the hybrid hasn't tested any other charge. The valence-band top is the perfect cell's highest level, moved by r²SCAN's step from its k-point to the true top, and the gap of 5.5 eV is DD-RSH-CAM's by our DFT code. DD-RSH-CAM's share of exact exchange falls from 100% at short range to 28% at long range, which is the inverse of the crystal's electronic permittivity, and is half way between at 0.4 Å.", "As the Fermi level rises through the gap, the defect's charge goes from +2 to +1, then 0. (+2/+1) lies 3.24 eV above the valence-band top and 2.25 eV below the conduction-band bottom. (+1/0) lies 3.71 eV above the valence-band top and 1.78 eV below the conduction-band bottom. No negative state was found to be stable in the gap.", "Counting from the valence-band top, the study from r²SCAN's energies, in HSE06's gap of 3.8 eV, has (+2/+1) at 2.10 eV; (+1/0) at 2.29 eV. That puts (+2/+1) 1.74 eV and (+1/0) 1.55 eV below HSE06's conduction-band bottom.", "At a charge of +2, its 2 nearest Zn (at first 2.01 Å away) move about 0.5 Å outwards, and its 2 nearest Ca (at first 2.28 to 2.33 Å away) move by 0.1 to 0.3 Å outwards. At a charge of +1, with one unpaired electron and 53% of the atoms' spin on two Zn and three O, its 2 nearest Zn (at first 2.01 Å away) move about 0.15 Å outwards, and its 2 nearest Ca (at first 2.28 to 2.33 Å away) move by up to 0.2 Å outwards. At a charge of 0, its 2 nearest Zn (at first 2.01 Å away) move about 0.3 Å inwards, and its 2 nearest Ca (at first 2.28 to 2.33 Å away) move by up to 0.2 Å outwards.", "No run was made at a negative charge, since the search stops where PBEsol shows no level of the defect's own for more electrons, so such a state isn't ruled out.", "The remaining notes are on the crystal's structure and ground state.", "Another structure of this formula, one built by analogy with a form of SrZnO₂, in space group Pnma, lies 57 meV per atom below the crystal."]}, "run_times": {"this_property": ["Our DFT code, r²SCAN DFPT permittivity and Born charges with their ground state (16 atoms, 72 k-points, further k-points of its own for the field's response): 28 s on 16 vCPUs (AMD EPYC).", "Our DFT code, RPA@r²SCAN dielectric matrix at one q-point with its ground state (16 atoms, 2 k-points, 944 empty bands, 150 eV screening cutoff): 19 s on 16 vCPUs (AMD EPYC).", "Our DFT code, DD-RSH-CAM single point (16 atoms, 54 k-points): 58 s on 16 vCPUs (AMD EPYC).", "Our DFT code, DD-RSH-CAM's screened stand-in single point with band energies (16 atoms, 54 k-points, bands at 1 k-point): 90 s on 16 vCPUs (AMD EPYC).", "Our DFT code, r²SCAN single point (16 atoms, 48 k-points): 12 s on 4 vCPUs (AMD EPYC).", "Our DFT code, HSE06 single point with band energies (16 atoms, 54 k-points, bands at 1 k-point): 81 s on 16 vCPUs (AMD EPYC).", "Our DFT code, r²SCAN single point with band energies (16 atoms, 96 k-points, bands at 4 k-points): 17 s on 4 vCPUs (AMD EPYC).", "Our DFT code, r²SCAN DFPT Γ-point phonons, permittivity and Born charges with their ground state (16 atoms, 72 k-points, further k-points of its own for the field's response): 51 s on 16 vCPUs (AMD EPYC).", "pydefect, finite-size charge corrections, 9 runs: 1 to 2 s each on 4 vCPUs (AMD EPYC), summing to 17 s.", "Its runs, timed or not, include those on the perfect crystal, and the semilocal search for the defect's structures."]}}